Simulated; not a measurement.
{"fragment": "CH2CH2I", "formula": "C2H4I", "covered_by": "PhMe*, 2 in the cell, or 1.1 a nm²", "abbreviations": {"PhMe": "toluene, C7H8"}, "face": "Mo(110)", "about": "Part of a network of reactions for the thermal atomic layer deposition of Mo on itself. The slab was cut from the crystal at rev-vdW-DF2's lattice (a = 3.149 Å), and is 6.7 Å thick, with its lowest 50% of atoms held. In rev-vdW-DF2's tests of this slab with Cl, CO and an adatom, a finer k-mesh than the energies' moved an energy of adsorption by up to 0.03 eV (1.5%), a wider cell (where the site was the same) by 0.02 eV (0.8%), and more held layers by 0.02 eV (0.9%), where the percentages are of those energies' mean size. ", "method": "Plane-wave PAW DFT in our DFT code. rev-vdW-DF2 made the structures and vibrations, from starts that learned potentials proposed, and r²SCAN+rVV10, optB88-vdW and RPBE are single points on those structures. optB88-vdW is close kin to rev-vdW-DF2, so their agreement shows little. RPBE has no dispersion, so it binds large fragments too weakly, to the slab and to each other. A star marks what is adsorbed. Energies are electronic, with no zero-point energy unless they say so. PET-MAD ran with D3 dispersion. The slab is Mo100, with its lowest 50 atoms held, in a cell of 1.75 nm² by 25 Å, with a dipole correction. Its k-mesh is 2×2 shifted for structures and 3×3 for energies, which are extrapolated from a Gaussian smearing of 0.2 eV. Each energy had a search for lower electronic states. rev-vdW-DF2's also tested for a magnet, and the other methods have spin only where it found one. In a bond or a structure the slab's atoms are marked (s) and the layer's (l), and z is from the slab's highest atom under the layer alone. Atoms count as bonded within 1.22 times the sum of their covalent radii plus 0.1 Å, and hollows of different stacking aren't told apart. Wavenumbers are with the slab held still, so by the reduced mass the stretch of a bond to one of its atoms is too low, by up to about half where that atom is much the lighter. The layer is held still too, so the stretch of a heavy atom's bond to one of its light atoms can be several times too low. The layer's copies are spectators, and whatever the equation names is added to them. Every structure has that same count, which stay whole on the slab but are arranged anew, and its energy is taken against the layer alone, as its own search arranged it, which needn't be the lowest way. What is added can squeeze the spectators into the rest of a small cell, which can cost more than on a wide face at this coverage. Only a metal atom that is added, bare or in a complex, may bond to spectators, and not if one of its ligands is their like. Any other bond to one counts as another species, and so as another step. Whether such a layer would form, or last at a process's temperature, isn't tested here.", "the_layer_alone_in_rev-vdW-DF2": {"copies_by_their_bonds": {"C to 1 Mo (×3); C to 2 Mo (×2); C to 3 Mo": 2}}, "known_errors": ["Against 9 binding energies of H, O and small molecules on Ru, Rh and Ir, derived from measurements, the mean absolute error was 0.33 eV (29% of the mean size) in rev-vdW-DF2, 0.49 (43%) in r²SCAN+rVV10, 0.33 (29%) in optB88-vdW and 0.29 (25%) in RPBE. In rev-vdW-DF2, all of them were too strong. RPBE's error is mostly that of NH₃ and two alkanes, which it binds too weakly or not at all. In rev-vdW-DF2, 7 differences between them of over 0.2 eV (0.61 on average) were 25% off, and 100% had the right sign. So rev-vdW-DF2 missed our pass mark (0.2 eV and 25%, with differences under 50% off and 85% right in sign). Trends between faces are barely tested. No measured case had a halogen, a precursor or a large ligand, or was on Mo or a compound.", "That check is of clean faces. Among spectators only two values were checked, water's binding among O on Ru and CO's barrier to burning among O on Rh (with 0.44 of a layer, against the measured 0.5), and the mean absolute error was 0.18 eV (20% of the mean size) in rev-vdW-DF2, 0.33 (37%) in r²SCAN+rVV10, 0.18 (21%) in optB88-vdW and 0.27 (30%) in RPBE. These are too few for a pass.", "A lower arrangement may exist. A fragment that is no step's reactant has seldom had such a start.", "Of 161 random states and tops on covered faces, a search twice as long from another seed found one lower by over 0.1 eV for 29 (18%), by 1.12 eV at most, and only a higher one for 25. It found one for 1 of the 2 that had none.", "In 14 random cases with no spin in the narrower cells, VASP's r²SCAN+rVV10 gave the saddles' heights over their two ends within 0.008 eV of this program's on average (1.0% of their mean size), and 0.04 eV at worst."], "search": "The learned potential PET-MAD relaxed 73 starts, and then 32 changes to the lowest. Some were set aside, as it broke up (27 starts); it bonded to a spectator (1 start). Another learned potential relaxed the lowest again. DFT relaxed 4 of the proposed structures.", "reaction": "2 CH4(g) + HI(g) → CH2CH2I* + 2.5 H2(g)", "its_energy_eV": {"covered": {"rev-vdW-DF2": 0.78, "r²SCAN+rVV10": 0.84, "optB88-vdW": 0.76, "RPBE": 2.04, "range": "1.28 eV, 116% of their mean size (0.08 eV without RPBE)", "signs": "agree"}}, "in_rev-vdW-DF2": {"bonded": "C to 3 Mo; H to 1 Mo (×2); C to 1 Mo", "bonds_to_the_slab_Å": {"C1–Mo(s)": [2.29, 2.46, 2.48], "H2–Mo(s)": [2.12], "C4–Mo(s)": [2.52], "H5–Mo(s)": [2.12]}, "own_bonds_Å": {"C1–H2": 1.14, "C1–H3": 1.13, "C1–C4": 1.5, "C4–H5": 1.14, "C4–H6": 1.09, "C4–I7": 2.27}, "bader_charge_e": -0.66, "bader_charges_e": {"C1": -0.42, "H2": -0.02, "H3": -0.01, "C4": -0.16, "H5": -0.01, "H6": 0.06, "I7": -0.1}, "work_function_eV": {"the_layer_alone": 3.99, "with_it": 4.07}, "wavenumbers_cm-1": "20 26 65 198 219 285 353 426 615 737 987 1014 1068 1160 1207 1276 1397 2502 2518 2649 3035", "to_the_nearest_spectators_Å": ["H5–H(l) 2.66", "I7–H(l) 3.18"], "structure_Å": "C1 0.00 0.00 1.67; H2 -0.08 -1.11 1.93; H3 1.04 0.28 2.00; C4 -1.00 0.80 2.44; H5 -1.96 1.09 1.90; H6 -0.59 1.70 2.92; I7 -2.02 -0.35 4.11; Mo(s) 1.51 0.84 -0.11; Mo(s) -1.21 0.88 -0.07; Mo(s) -0.27 -1.68 -0.11; H(l) -2.25 3.72 2.11; H(l) -3.96 -2.24 2.43"}, "notes": ["So that value says nothing of the layer's effect, and isn't given."], "doubts": ["Some of these results are doubtful; see the notes after them."], "notes_on_the_results": {"doubts": ["In rev-vdW-DF2 1 of 4 starts of CH2CH2I* didn't stay as they were. The lowest of those became C2H4* + I*, 2.34 eV below the given state, which may be short-lived."]}, "run_times": ["a search for a fragment's layers with the learned potential PET-MAD (175 atoms): 1,630 s on 16 vCPUs (AMD EPYC).", "anneals by molecular dynamics, and relaxations with a learned potential, and not DFT (130 atoms): 56 s on one shared H100.", "relaxations with a learned potential, and not DFT, 2 runs (130 to 137 atoms): 2 s each on one shared H100.", "rev-vdW-DF2 relaxation of a slab in our DFT code, 8 runs (130 to 137 atoms): 280 to 1,227 s each on 16 vCPUs (AMD EPYC, Intel Xeon).", "rev-vdW-DF2 single point on a slab in our DFT code, with a search for lower electronic states, 3 runs (130 to 137 atoms): 67 to 1,550 s each on 16 vCPUs (AMD EPYC, Intel Xeon).", "a search for a fragment's poses with the learned potential PET-MAD (107 atoms): 635 s on 16 vCPUs (AMD EPYC).", "a search for a fragment's poses among spectators with the learned potential PET-MAD (137 atoms): 698 s on 16 vCPUs (Intel Xeon).", "r²SCAN+rVV10 single point on a slab in our DFT code, with a search for lower electronic states, 2 runs (130 to 137 atoms): 367 to 455 s each on 16 vCPUs (AMD EPYC, Intel Xeon).", "optB88-vdW single point on a slab in our DFT code, with a search for lower electronic states, 2 runs (130 to 137 atoms): 108 to 249 s each on 16 vCPUs (AMD EPYC, Intel Xeon).", "RPBE single point on a slab in our DFT code, with a search for lower electronic states, 2 runs (130 to 137 atoms): 120 to 262 s each on 16 vCPUs (Intel Xeon).", "rev-vdW-DF2 force constants of an adsorbate by finite differences in our DFT code, 2 runs (137 atoms): 1,074 to 1,279 s each on 16 vCPUs (AMD EPYC, Intel Xeon)."]}